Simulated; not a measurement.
{"formula": "CaAgRhF6", "space_group": "P4_2nm", "property": "piezoelectric response", "method": {"name": "r²SCAN, from the Berry phases and stresses of strained cells, the Born charges and the vibrations at Γ, at 0 K", "program": "dft", "known_error": "In our tests of r²SCAN on three crystals like wurtzite, d₃₃ was 2 to 20% from the measured one, and a soft crystal's coefficients, or those whose electrons' and atoms' parts largely cancel, can be much further off."}, "notes": ["The remaining notes are on the crystal's structure and ground state.", "r²SCAN puts Cu's and Ag's filled d levels too high, so such a compound's gap is typically 1 to 2 eV too narrow, and can close."], "values": {"largest_longitudinal_e_C_per_m2": null, "largest_longitudinal_d_pC_per_N": null, "largest_shear_d_pC_per_N": null, "size_of_hydrostatic_d_pC_per_N": null, "largest_longitudinal_g_mV_m_per_N": null, "largest_thickness_coupling_k2_percent": null, "largest_shear_thickness_coupling_k2_percent": null, "largest_clamped_film_e31f_C_per_m2": null, "largest_harvesting_figure_GPa": null, "e_C_per_m2": null, "d_pC_per_N": null}, "structure": {"cell": {"a": 5.111, "c": 10.268}, "sites": [["Ag", "2a", 0, 0, 0], ["Ca", "2a", 0, 0, 0.3274], ["Rh", "2a", 0, 0, 0.664], ["F", "4c", 0.1767, 0.1767, 0.5151], ["F", "4c", 0.1895, 0.1895, 0.805], ["F", "4c", 0.2251, 0.2251, 0.1721]], "relaxed_in": "r²SCAN", "starting_structure": "a calculated one from the Alexandria database"}, "ground_state": {"method": "r²SCAN", "program": "dft", "energy_above_hull_meV_per_atom": 38, "magnetic_order": "none"}, "notes_on_the_results": {"notes": ["No reliable coefficients were found. The lowest vibration at Γ has a frequency of 18i cm⁻¹, which is within its error of zero, so the calculation can't tell whether the crystal would distort. That vibration's kinetic energy is 100% F."]}, "run_times": {"this_property": ["r²SCAN DFPT Γ-point phonons, permittivity and Born charges with their ground state (18 atoms, 64 k-points, further k-points of its own for the field's response): 53 s on 16 vCPUs (AMD EPYC)."]}}